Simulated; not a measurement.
{"formula": "Sc4Ru2ZnGa", "space_group": "R-3m", "property": "plasma frequency and Fermi velocity", "method": {"name": "r²SCAN", "program": "The DFT code and BoltzTraP2 26.3.1", "known_error": "In our tests on 28 metals, its plasma frequencies missed the measured ones by 13% in the median and were mostly too high, most of all in the magnets Fe and FeSn, at 1.7 and 2.6 times the measured."}, "notes": ["BoltzTraP2 interpolated the bands from 1030 irreducible k-points. The sums over the Fermi surface are at 300 K, without spin–orbit coupling. The plasma frequency is Drude's, unscreened. All electrons are taken to have one mean free path λ, which isn't calculated. Correlations that make electrons heavier are left out."], "structure": {"cell": {"a": 4.607, "c": 22.577}, "sites": [["Sc", "6c", 0, 0, 0.1239], ["Sc", "6c", 0, 0, 0.374], ["Ru", "6c", 0, 0, 0.2495], ["Zn", "3a", 0, 0, 0], ["Ga", "3b", 0, 0, 0.5]], "relaxed_in": "r²SCAN", "starting_structure": "a calculated one from the Alexandria database"}, "values": {"plasma_frequency_eV": 4.3, "rms_fermi_velocity_1e5_m_per_s": 4.7, "resistivity_times_mean_free_path_1e-16_ohm_m2": 13.2, "lowest_plasma_frequency_eV": 4.29, "highest_plasma_frequency_eV": 4.32, "resistivity_times_mean_free_path_along_best_axis_1e-16_ohm_m2": 13.2, "resistivity_times_mean_free_path_along_worst_axis_1e-16_ohm_m2": 13.2}, "ground_state": {"method": "r²SCAN", "program": "dft", "energy_above_hull_meV_per_atom": 53, "magnetic_order": "none"}, "notes_on_the_results": {"notes": ["The plasma frequency is 4.29 eV in the ab plane and 4.32 along c, with a root mean square of 4.30. On their own k-mesh, these sums have 0.55 states per eV and atom at the Fermi level."]}, "run_times": {"this_property": ["r²SCAN single point with band energies, 2 runs (8 atoms, 392 k-points): 11 s (bands at 58 k-points) and 17 s (bands at 144 k-points) on 4 vCPUs (AMD EPYC).", "r²SCAN single point with band energies, 5 runs (8 atoms, 392 k-points): from 12 s (bands at 396 k-points) to 18 s (bands at 1,030 k-points) on 16 vCPUs (AMD EPYC), summing to 70 s.", "BoltzTraP2, band interpolation and Boltzmann transport, 4 runs (8 atoms, 4 bands): from 5 s (58 irreducible k-points) to 11 s (1,030 irreducible k-points) on 4 vCPUs (AMD EPYC), summing to 27 s.", "Together these used 22 vCPU-minutes."]}}